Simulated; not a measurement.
{"material": "amorphous SiO₂/largely crystalline HfO₂ with an oxide layer of 75% Sr and 25% Y", "family": "dipole layers between amorphous silica and largely crystalline hafnia", "design": {"dopant": "Y", "codopant": "Sr", "share": 75}, "added_cations_1e14_per_cm2": {"Sr": 5.44, "Y": 1.81}, "method": "Learned potentials made this structure. NEP89 quenched the two films, and PET-MAD relaxed them, and then, with every mass set to 25 u, melted the middle of the stack at 5000 K, held it at 3200 K for 4.5 ps, cooled it to 1400 K in 9 ps and then to 100 K, and relaxed it. r²SCAN at 500 eV (PAW, Γ point, dipole correction) then relaxed it for up to 12 steps, towards 0.12 eV/Å. Atoms tagged 0 stayed where the potentials put them, and those tagged 2 moved as one body. The undoped stacks' and crystalline oxides' values were calculated beforehand in the DFT code, with the same PAW files. A threshold shift is the vacuum step of a blank, which is the same stack with a layer of HfO₂, less this stack's.", "check_against_measurements": "This method missed its check: for six elements, differences between mean shifts were 0.32 V off, where 0.25 was allowed and predicting no change gives 0.44. That supports a large change's direction, and not its size. The other quantities are unchecked. Measured with Sr alone, in other stacks: the most negative of five caps of unknown dose (Kirsch et al., Applied Physics Letters, 2008), whose shifts were 0.25 to 0.6 V in size (Sivasubramani et al., VLSI Symposium 2007). Measured with Y alone, in other stacks: −0.14 V for 0.1 nm of its oxide, and −0.22 V for 0.7 nm (Zheng et al., IEEE Transactions on Electron Devices, 2022).", "limits": "There is no silicon channel, gate metal or fixed charge, and the layer was put at the interface by hand. The potentials have no explicit long-range electrostatics. PET-MAD's energies favour large dipoles more than r²SCAN's do, so it probably exaggerates differences between layers. The slab's free faces can set its gap. The melt's height is fixed by an assumed volume for each oxide, which the added thickness mostly repeats.", "note": "This is one small glass. Its step scatters from glass to glass by 0.6 to 1.2 V, depending on the layer, so only the mean of many is a prediction. A state's shares are as the DFT code divides it among the atoms, and another division would give other shares.", "zero_of_the_shifts": "The blank only adds HfO₂ to HfO₂, which should shift nothing, yet its vacuum step lies 0.26 ± 0.05 V from that of the stack with no layer, for an unknown cause. So the zero of these shifts is unsure by about that much, and those from the blank were mostly more negative than the measured ones.", "threshold_shift_of_all_cells_V": {"mean": -1.021, "standard_error": 0.069, "cells": 126, "mean_from_the_stack_with_no_layer": -0.76}, "r2SCAN": {"vacuum_step_hafnia_less_silica_eV": -1.209, "slab_gap_eV": 3.967, "highest_filled_state_shares": {"O": 0.94, "Si": 0.03, "Hf": 0.0, "Sr": 0.02, "Y": 0.0}, "lowest_empty_state_shares": {"O": 0.43, "Si": 0.0, "Hf": 0.56, "Sr": 0.01, "Y": 0.0}, "threshold_shift_V": -0.291, "largest_force_left_eV_per_angstrom": 0.116, "dopants": {"Sr": {"effective_coordination_number": 4.68, "oxygen_bond_angstrom": 2.475, "share_of_its_oxygens_on_Si": 0.58, "share_of_its_oxygens_on_Hf": 0.69}, "Y": {"effective_coordination_number": 5.36, "oxygen_bond_angstrom": 2.32, "share_of_its_oxygens_on_Si": 0.36, "share_of_its_oxygens_on_Hf": 0.82}}, "Si_O_Si_bridges": 38, "oxygens_on_one_Si": 20, "O_O_bonds": 0}, "structure_from_the_learned_potentials": {"cell_angstrom": [10.5, 10.5, 29.0], "elements": "O Si O O O O Si O O O Si O O O Si O O Si O Si O Si O O O Si O Si Si O Si Si O O O O Si O O O O O Si O O O O O Si Si Si Si O O O O O O O O Si O O Si Si Si O O Si O Si O O Hf O Hf Hf Hf Hf O Hf O Hf Hf O O Hf O Hf O Hf O Hf O O Hf O O O Hf O Hf O O O O O O O O O O Hf O O O O O O O O O O O Hf Hf Hf O Hf O O Hf O O O O Hf O Hf O Hf O O O O O O O O Sr O Sr Sr O Sr O Y Y O Sr Sr", "tags": "01010000100110100100010101110100001000111101111011010101101111101001001111221122122112121211222211111221222112212122211112221221111212111222212111111111111111111", "positions_angstrom": [[2.121, 7.28, 5.139], [6.952, 9.053, 9.694], [10.264, 1.556, 7.874], [3.095, 3.126, 12.666], [2.691, 8.242, 7.629], [8.355, 8.876, 6.694], [4.831, 10.38, 6.023], [0.05, 10.174, 5.914], [5.034, 1.592, 11.73], [6.27, 8.581, 8.262], [0.687, 0.964, 6.651], [4.578, 5.999, 13.56], [1.103, 2.667, 10.097], [10.127, 7.461, 5.51], [0.603, 0.3, 14.217], [0.096, 8.623, 7.926], [5.405, 4.219, 6.289], [4.553, 5.506, 9.955], [1.073, 3.748, 7.479], [0.381, 2.865, 8.634], [3.674, 9.359, 5.445], [7.586, 7.35, 12.105], [3.021, 3.514, 5.616], [8.304, 9.874, 9.724], [0.8, 4.905, 5.155], [4.61, 3.136, 12.056], [5.767, 3.616, 13.16], [2.37, 3.187, 14.153], [0.868, 6.426, 5.723], [4.821, 4.109, 10.774], [1.425, 3.586, 5.904], [3.498, 0.993, 8.246], [4.831, 1.484, 5.549], [4.603, 10.494, 7.615], [4.684, 8.636, 14.619], [6.742, 6.724, 6.532], [9.913, 8.779, 6.464], [4.023, 2.496, 7.848], [3.432, 0.712, 9.827], [9.712, 3.824, 9.31], [6.267, 5.162, 15.275], [7.17, 5.862, 12.729], [6.857, 8.356, 6.776], [2.924, 5.523, 9.735], [2.368, 6.986, 12.054], [9.092, 7.806, 12.337], [4.805, 6.802, 10.889], [1.055, 6.288, 7.342], [1.853, 6.209, 10.726], [5.978, 5.208, 13.672], [1.317, 7.613, 8.232], [8.618, 2.771, 16.668], [0.813, 2.128, 5.501], [3.806, 9.644, 11.955], [2.126, 0.716, 7.393], [7.289, 8.313, 15.662], [9.551, 3.278, 11.994], [6.137, 9.443, 5.78], [10.174, 0.478, 12.929], [1.213, 7.45, 9.834], [4.502, 0.209, 10.979], [7.191, 7.657, 10.564], [0.689, 5.189, 11.169], [5.452, 5.758, 6.902], [6.279, 8.908, 14.492], [3.242, 7.932, 6.111], [4.287, 6.706, 6.296], [5.795, 9.998, 10.367], [4.372, 2.923, 6.305], [5.309, 5.519, 8.509], [10.437, 3.745, 10.806], [6.448, 8.265, 12.955], [4.248, 0.19, 20.041], [0.518, 5.178, 16.148], [2.556, 3.369, 21.84], [4.306, 4.783, 22.326], [2.483, 7.197, 19.86], [9.521, 8.88, 19.58], [4.306, 10.03, 22.339], [6.06, 5.895, 22.045], [6.117, 7.201, 19.834], [9.555, 3.366, 21.844], [0.806, 4.781, 22.326], [2.394, 0.147, 19.249], [6.824, 10.433, 14.502], [2.556, 0.643, 22.043], [9.598, 5.716, 19.705], [4.305, 8.657, 23.811], [0.889, 1.89, 16.916], [7.802, 3.408, 23.798], [6.174, 0.138, 19.297], [2.307, 0.483, 17.245], [9.557, 2.115, 23.427], [2.555, 8.617, 21.856], [4.302, 3.411, 23.796], [0.807, 10.029, 22.339], [2.779, 5.734, 18.548], [0.377, 7.335, 19.824], [2.598, 8.725, 18.661], [4.219, 7.739, 12.538], [7.546, 3.75, 17.359], [7.808, 4.781, 22.329], [0.806, 6.215, 23.856], [7.961, 10.147, 20.21], [4.306, 0.972, 23.856], [6.053, 3.371, 21.842], [6.054, 8.618, 21.856], [6.734, 2.062, 19.454], [9.394, 1.678, 17.668], [0.807, 0.971, 23.857], [0.809, 3.41, 23.796], [4.477, 3.446, 17.903], [2.556, 7.362, 23.435], [4.334, 4.315, 20.253], [7.812, 6.215, 23.859], [9.556, 0.638, 22.048], [6.058, 0.644, 22.045], [9.706, 5.53, 17.791], [1.489, 2.037, 19.076], [9.989, 3.356, 16.025], [10.234, 0.401, 15.635], [9.557, 5.893, 22.041], [9.554, 8.615, 21.854], [4.306, 6.216, 23.855], [6.052, 3.888, 19.2], [7.805, 10.029, 22.341], [6.056, 2.119, 23.426], [4.301, 7.086, 20.514], [2.584, 3.841, 19.276], [0.625, 10.123, 20.159], [7.912, 1.885, 15.516], [2.557, 2.12, 23.425], [6.62, 0.352, 17.351], [2.555, 5.895, 22.04], [1.33, 4.395, 14.341], [7.882, 4.646, 20.185], [8.185, 10.292, 16.259], [7.806, 0.97, 23.861], [9.558, 7.361, 23.435], [0.806, 8.656, 23.811], [6.058, 7.364, 23.436], [9.137, 9.225, 17.692], [7.801, 8.655, 23.812], [5.894, 8.724, 18.756], [1.606, 1.719, 14.605], [1.401, 9.401, 14.229], [0.837, 4.667, 20.184], [9.529, 6.139, 15.283], [8.242, 7.288, 19.771], [10.228, 9.569, 10.866], [2.084, 6.446, 15.966], [9.198, 1.976, 19.976], [2.751, 8.82, 16.137], [3.619, 3.36, 15.178], [0.426, 6.999, 13.572], [1.787, 3.739, 17.214], [7.776, 6.156, 16.566], [3.824, 5.103, 16.49], [6.091, 5.856, 18.32], [8.098, 1.792, 12.963], [5.5, 2.068, 15.957]]}, "structure_after_r2SCAN": {"cell_angstrom": [10.5, 10.5, 29.0], "elements": "O Si O O O O Si O O O Si O O O Si O O Si O Si O Si O O O Si O Si Si O Si Si O O O O Si O O O O O Si O O O O O Si Si Si Si O O O O O O O O Si O O Si Si Si O O Si O Si O O Hf O Hf Hf Hf Hf O Hf O Hf Hf O O Hf O Hf O Hf O Hf O O Hf O O O Hf O Hf O O O O O O O O O O Hf O O O O O O O O O O O Hf Hf Hf O Hf O O Hf O O O O Hf O Hf O Hf O O O O O O O O Sr O Sr Sr O Sr O Y Y O Sr Sr", "tags": "01010000100110100100010101110100001000111101111011010101101111101001001111221122122112121211222211111221222112212122211112221221111212111222212111111111111111111", "positions_angstrom": [[2.121, 7.28, 5.139], [6.936, 8.999, 9.698], [10.264, 1.556, 7.874], [3.101, 3.005, 12.462], [2.691, 8.242, 7.629], [8.355, 8.876, 6.694], [4.831, 10.38, 6.023], [0.05, 10.174, 5.914], [5.082, 1.489, 11.659], [6.27, 8.581, 8.262], [0.687, 0.964, 6.651], [4.573, 5.875, 13.484], [1.084, 2.671, 10.1], [10.127, 7.461, 5.51], [0.642, 0.156, 14.004], [0.096, 8.623, 7.926], [5.405, 4.219, 6.289], [4.548, 5.444, 9.932], [1.073, 3.748, 7.479], [0.381, 2.865, 8.634], [3.674, 9.359, 5.445], [7.564, 7.245, 12.003], [3.021, 3.514, 5.616], [8.241, 9.89, 9.789], [0.8, 4.905, 5.155], [4.638, 3.034, 11.936], [5.783, 3.509, 13.044], [2.392, 3.024, 13.951], [0.868, 6.426, 5.723], [4.863, 4.021, 10.674], [1.425, 3.586, 5.904], [3.498, 0.993, 8.246], [4.831, 1.484, 5.549], [4.603, 10.494, 7.615], [4.692, 8.481, 14.544], [6.742, 6.724, 6.532], [9.913, 8.779, 6.464], [4.023, 2.496, 7.848], [3.414, 0.669, 9.816], [9.692, 3.816, 9.28], [6.276, 5.03, 15.15], [7.159, 5.754, 12.607], [6.857, 8.356, 6.776], [2.915, 5.43, 9.717], [2.376, 6.873, 12.019], [9.046, 7.747, 12.275], [4.808, 6.73, 10.866], [1.055, 6.288, 7.342], [1.846, 6.133, 10.687], [5.981, 5.095, 13.554], [1.317, 7.613, 8.232], [8.673, 2.587, 16.428], [0.813, 2.128, 5.501], [3.748, 9.579, 11.953], [2.126, 0.716, 7.393], [7.337, 8.152, 15.477], [9.49, 3.235, 11.949], [6.137, 9.443, 5.78], [10.175, 0.379, 12.753], [1.236, 7.414, 9.823], [4.465, 0.115, 10.965], [7.219, 7.551, 10.452], [0.631, 5.176, 11.129], [5.452, 5.758, 6.902], [6.28, 8.762, 14.375], [3.242, 7.932, 6.111], [4.287, 6.706, 6.296], [5.731, 9.846, 10.387], [4.372, 2.923, 6.305], [5.309, 5.519, 8.509], [10.391, 3.721, 10.785], [6.407, 8.142, 12.832], [4.309, 0.0, 19.804], [0.557, 4.989, 15.942], [2.616, 3.149, 21.599], [4.366, 4.563, 22.085], [2.54, 6.994, 19.625], [9.578, 8.673, 19.34], [4.365, 9.81, 22.098], [6.12, 5.675, 21.805], [6.168, 7.015, 19.614], [9.614, 3.145, 21.603], [0.865, 4.56, 22.085], [2.45, -0.044, 19.028], [6.806, 10.287, 14.347], [2.615, 0.423, 21.802], [9.66, 5.513, 19.49], [4.364, 8.436, 23.57], [0.949, 1.705, 16.71], [7.862, 3.188, 23.558], [6.237, -0.048, 19.07], [2.377, 0.302, 17.033], [9.616, 1.894, 23.187], [2.615, 8.397, 21.615], [4.362, 3.191, 23.556], [0.867, 9.809, 22.098], [2.849, 5.549, 18.306], [0.433, 7.139, 19.588], [2.646, 8.537, 18.45], [4.185, 7.656, 12.499], [7.602, 3.564, 17.123], [7.868, 4.561, 22.088], [0.865, 5.995, 23.616], [8.021, 9.948, 19.972], [4.366, 0.752, 23.615], [6.113, 3.151, 21.601], [6.113, 8.398, 21.615], [6.812, 1.869, 19.223], [9.419, 1.468, 17.422], [0.866, 0.751, 23.617], [0.868, 3.189, 23.556], [4.543, 3.248, 17.652], [2.616, 7.142, 23.194], [4.389, 4.103, 20.011], [7.871, 5.995, 23.619], [9.615, 0.418, 21.807], [6.118, 0.423, 21.805], [9.766, 5.307, 17.588], [1.531, 1.846, 18.844], [10.054, 3.16, 15.815], [10.318, 0.207, 15.441], [9.617, 5.673, 21.801], [9.614, 8.394, 21.614], [4.366, 5.996, 23.614], [6.104, 3.684, 18.95], [7.864, 9.808, 22.1], [6.116, 1.899, 23.186], [4.354, 6.886, 20.298], [2.65, 3.652, 19.01], [0.673, 9.932, 19.917], [7.976, 1.709, 15.269], [2.616, 1.899, 23.184], [6.68, 0.186, 17.137], [2.614, 5.675, 21.8], [1.342, 4.216, 14.132], [7.943, 4.439, 19.949], [8.247, 10.134, 16.048], [7.866, 0.75, 23.62], [9.617, 7.141, 23.194], [0.866, 8.436, 23.57], [6.118, 7.144, 23.196], [9.207, 9.026, 17.456], [7.861, 8.435, 23.572], [5.958, 8.534, 18.533], [1.652, 1.545, 14.385], [1.414, 9.241, 13.956], [0.908, 4.474, 19.944], [9.547, 5.952, 15.112], [8.297, 7.084, 19.523], [10.23, 9.457, 10.778], [2.108, 6.262, 15.745], [9.262, 1.768, 19.732], [2.666, 8.631, 15.941], [3.649, 3.188, 14.961], [0.378, 6.868, 13.42], [1.844, 3.556, 16.987], [7.824, 5.989, 16.417], [3.886, 4.952, 16.24], [6.137, 5.662, 18.113], [8.054, 1.596, 12.702], [5.555, 1.894, 15.701]]}, "run_times": ["melt and quench of 2 cells with the learned potential PET-MAD, 64 runs (161 atoms): 2,506 to 7,075 s each on 4 vCPUs (AMD EPYC, Intel Xeon).", "r²SCAN relaxation, 128 runs (161 atoms): 135 to 1,122 s each on 16 vCPUs (AMD EPYC, Intel Xeon).", "HSE06 single point, 4 runs (161 atoms): 545 to 1,214 s each on 16 vCPUs (AMD EPYC, Intel Xeon)."]}